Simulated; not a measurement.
{"formula": "Ca4SbTe2I", "space_group": "I4/mmm", "property": "orbital make-up of the electronic states", "method": {"name": "r²SCAN+rVV10, with Löwdin's projections of the states", "program": "our DFT code", "known_error": "In our tests on 61 crystals, our DFT code and VASP agreed within 0.05 eV on a centre and 1 point on a share nine times in ten, but another choice of orbitals often changes a share by 10 to 60% of itself, and typically moves a centre by 0.1 eV, or by 0.3 for an early metal's d and 0.7 for a metal's p."}, "notes": ["Our DFT code projects the states on free atoms' orbitals, made orthogonal by Löwdin's method, and our own script averages over energy, so counts and shares are approximate.", "A shell's centre is the mean energy of the middle 80% of its filled states, over all its element's atoms, and its marks are the means around their 10% and 90% points. Its count includes its share of the bonds, so a formally empty shell has one too.", "Energies are from the valence-band top, and states are counted down to −17 eV. A shell may have gaps between its marks, so its centre is a mean and needn't be a level. Weight in a distant band can pull a mark far out, and the centre too.", "The shares of the highest filled and the lowest empty state are means over any states that are degenerate with them. Those within 0.3 eV can differ, since a flatter band nearby can outweigh that state.", "The rest of the states lies in shells that aren't named, such as most elements' outer s, or in no orbital, as between the atoms. Most metals' empty p shells aren't projected on, so their neighbours' counts and shares take in part of that weight.", "The empty d shell of Ca is projected on for the shares, and not for the counts.", "The d shell of Ca is wide enough to take in part of the neighbours' states, so its weight in the filled states can be too high.", "These states are calculated without spin–orbit coupling, which would split I 5p, Sb 5p and Te 5p.", "The remaining notes are on the crystal's structure and ground state.", "The gap in r²SCAN+rVV10 is typically 20 to 30% too narrow, by our tests.", "With spin–orbit coupling a gap in r²SCAN+rVV10 is usually too narrow, so it needn't be nearer the real one than the gap without."], "values": {"filled_shells": {"Sb 5s": {"electrons_per_atom": 1.8, "centre_eV": -7.81, "lower_mark_eV": -7.9, "upper_mark_eV": -7.2}, "Sb 5p": {"electrons_per_atom": 5.0, "centre_eV": -0.69, "lower_mark_eV": -2.0, "upper_mark_eV": -0.3}, "Te 5s": {"electrons_per_atom": 1.8, "centre_eV": -10.57, "lower_mark_eV": -10.8, "upper_mark_eV": -10.4}, "Te 5p": {"electrons_per_atom": 5.4, "centre_eV": -2.14, "lower_mark_eV": -3.0, "upper_mark_eV": -1.2}, "I 5p": {"electrons_per_atom": 5.7, "centre_eV": -4.36, "lower_mark_eV": -4.6, "upper_mark_eV": -3.2}}, "shares_within_0.3_eV_of_the_valence_band_top_percent": {"Sb 5p": 63, "Ca 3d": 15, "Te 5p": 15, "I 5p": 3, "the rest": 4}, "shares_within_0.3_eV_of_the_conduction_band_bottom_percent": {"Ca 3d": 89, "Te 5p": 1, "Sb 5p": 1, "the rest": 9}, "shares_of_the_highest_filled_state_percent": {"Sb 5p": 55, "Te 5p": 26, "Ca 3d": 9, "I 5p": 4, "the rest": 7}, "shares_of_the_lowest_empty_state_percent": {"Ca 3d": 91, "the rest": 9}}, "structure": {"cell": {"a": 6.35, "c": 12.904}, "sites": [["Ca", "4c", 0, 0.5, 0], ["Ca", "4e", 0, 0, 0.234], ["Sb", "2a", 0, 0, 0], ["Te", "4d", 0, 0.5, 0.25], ["I", "2b", 0, 0, 0.5]], "relaxed_in": "r²SCAN+rVV10", "starting_structure": "a calculated one from the Alexandria database"}, "ground_state": {"method": "r²SCAN+rVV10", "program": "our DFT code", "energy_above_hull_meV_per_atom": 14, "magnetic_order": "none"}, "run_times": {"this_property": ["Our DFT code, r²SCAN+rVV10 single point with density of states, 2 runs (8 atoms, 5×5×5 k-mesh, 10×10×10 k-mesh for the density of states): 18 to 22 s each on 16 vCPUs (Intel Xeon).", "Of these, the runs added for the analysis of the shells (methods run: r²SCAN+rVV10) used 4.8 vCPU-minutes.", "Of these, the runs added for the analysis of the band edges (methods run: r²SCAN+rVV10) used 5.9 vCPU-minutes.", "A calculation may also rest on runs that weren't added for it."]}}